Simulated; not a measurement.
{"formula": "Mo3NiRh4", "space_group": "I4/mmm", "property": "electric field gradients and quadrupole couplings", "method": {"name": "r²SCAN", "program": "dft", "known_error": "In our tests on 74 crystals, 83 quadrupole couplings of various elements lay typically 10% from the measured ones, and within 25% four times in five, though small ones can be far off."}, "caution": "Some of these results are doubtful; see the notes after them.", "values": {"sites": null}, "structure": {"cell": {"a": 3.832, "c": 15.154}, "sites": [["Mo", "2a", 0, 0, 0], ["Mo", "4e", 0, 0, 0.2538], ["Ni", "2b", 0, 0, 0.5], ["Rh", "8g", 0, 0.5, 0.1206]], "relaxed_in": "r²SCAN", "starting_structure": "a calculated one from the Alexandria database"}, "ground_state": {"method": "r²SCAN", "program": "dft", "energy_above_hull_meV_per_atom": 45, "magnetic_order": "none"}, "notes_on_the_results": {"notes": ["The gradients are for atoms at rest. Vzz is the tensor's principal value of largest size, in 10²¹ V/m², and η its asymmetry. C_Q is the size of eQVzz/h, for ⁹⁵Mo, which has spin 5/2 and Q = −22 mb (Stone, IAEA, INDC(NDS)-0833, 2021). A site's number counts its element's sites in the structure's order. None is given as a value, since a gradient at Mo didn't settle.", "At Mo1, Vzz = +1.19 along c and η = 0, so ⁹⁵Mo has C_Q = 0.635 MHz and its highest NQR line at 0.190 MHz.", "The gradient at Mo2 didn't settle, since its Vzz of about −0.32 changes by 0.14 on a coarser mesh of k-points.", "By Löwdin's projections, Mo1's d orbitals hold 5.18 electrons, and dxy + dx²−y² − (dxz + dyz)/2 − dz² is +0.01, with z along the axis of Vzz. These counts move charge from anions to cations, so they compare only between sites with like neighbours, and to about 0.03 electron. A positive imbalance makes Vzz more positive, but uneven p orbitals, which aren't counted, often outweigh it.", "Vzz at other sites: Ni −1.28, Rh −1.75.", "At another element's site that isn't called unsure, a coarser mesh of k-points may change the gradient by up to a quarter, or by 0.04 × 10²¹ V/m² where it is small."]}, "run_times": {"this_property": ["r²SCAN single point with electric field gradients (8 atoms, 3,888 k-points): 28 s on 16 vCPUs (Intel Xeon).", "r²SCAN single point with electric field gradients (8 atoms, 1,728 k-points): 57 s on 4 vCPUs (Intel Xeon).", "r²SCAN single point (8 atoms, 800 k-points): 47 s on 4 vCPUs (Intel Xeon).", "Together these used 14 vCPU-minutes."]}}